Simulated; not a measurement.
{"formula": "Sr3N2", "space_group": "R-3c", "property": "Bader charges", "method": {"name": "r²SCAN, with Bader's analysis of the density", "program": "our DFT code", "known_error": "In our tests on over 100 crystals, our DFT code's and VASP's mean charges of an element differed by 0.01 e in the median, and by about 0.3 e at most, in perchlorates, where our DFT code's match a calculation with all the electrons."}, "notes": ["A Bader charge is not an oxidation state: in a salt it's usually smaller, and in an alloy it also counts how the atoms share the space.", "Our own script averages the atoms' charges, and gives any maximum of the density on a bond between two like atoms of a non-metal or metalloid to those atoms."], "values": {"mean_charges_e": {"Sr": 1.35, "N": -2.02}, "mean_basin_volumes_Å3": {"Sr": 20.9, "N": 25.0}}, "structure": {"cell": {"a": 6.627, "c": 17.766}, "sites": [["Sr", "18e", 0.299, 0, 0.25], ["N", "12c", 0, 0, 0.1461]], "relaxed_in": "r²SCAN", "starting_structure": "a calculated one from the Alexandria database"}, "ground_state": {"method": "r²SCAN", "program": "our DFT code", "energy_above_hull_meV_per_atom": 37, "magnetic_order": "none"}, "notes_on_the_results": {"notes": ["The remaining notes are on the crystal's structure and ground state.", "Another structure of this formula, one from the Materials Project in space group Ia-3, lies 17 meV per atom below the crystal.", "At its size, the gap in r²SCAN is typically 20 to 40% too narrow, by our tests, and can be under half the real one."]}, "run_times": {"this_property": ["Our DFT code, r²SCAN single point with Bader charges (10 atoms, 6×6×6 k-mesh): 13 s on 4 vCPUs (AMD EPYC)."]}}